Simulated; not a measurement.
{"film": "amorphous In–Zn oxide (In:Zn = 1:2)", "defect": "a proton", "series": "Protons in whole cells of amorphous In–Ga–Zn oxides, from film to film", "method": "Plane-wave PAW DFT in our DFT code, at the one k-point (¼, ¼, ¼) and at the film's own fixed lattice. r²SCAN found the structures, with the middle of a smooth cutoff at 330 eV in the searches and then at 540 eV. HSE06, DD-PBE0 and HISS are single points at those structures, at 510 eV. DD-PBE0 has 1/ε∞ = 0.249 of exact exchange, by the film's calculated ε∞, and HISS is a double range-separated hybrid. An even number of electrons was relaxed without spin, and then tested for a lower magnetic state in r²SCAN, but not in the hybrids. \"HSE06, relaxed\" has each structure converged again in HSE06. The search alone was at the k-point (½, ½, ½). A site is named by the metals about its O in the perfect film. The proton was relaxed from three starts on every O, and from more on the lower ones, with no anneal of the film. The hydride was relaxed in holes throughout the cell, and again about the lowest. A minimum or a hop wasn't kept if its atoms that move over 0.5 Å are 20 or more, and form a chain across the cell, and so join their own images. A glass can relax for good when it's disturbed. So at low or limiting minima the defect was undone and the film relaxed, and any gain of over 0.05 eV was added back there, and at each minimum that is nearer to that film than to the first. That test can miss a gain, so a low site may still owe some of its depth to one. It can also find a gain that a form hadn't taken, which puts that form too high. H⁻ was also searched at a few single sites of the same cell, at (¼, ¼, ¼) and with its hops. The lowest of those forms count too where, after tests for a chain and for a gain, they lie clearly under the others in r²SCAN or in a hybrid's single point. At −1, H was also searched throughout the cell as a hydroxyl beside two electrons that metals trap, mostly by drawing two metals together as the O between them made way. That search was at (¼, ¼, ¼), and passed over any form whose undoing left the glass itself lower. Each such form has its own correction for images. It had no hops, so how fast it arises is unknown. The table's energies are r²SCAN single points at 540 eV on the search's structures. An O's lowest minimum may also be one that the search for hops came upon, and the low sites were searched hardest. The cell's lowest were relaxed again at 540 eV. A linear fit of ours, of the hybrids' energies to interatomic distances, then picked any further minima of charge +1 that a hybrid might put under the lowest, and up to three of those were converged too. One was passed over if it lay in another relaxed film, or if its own or a neighbour's undoing showed a gain in r²SCAN, or by that fit one of over half its depth in a hybrid. No value is the fit's. A formation energy has the Fermi level at the same method's conduction edge, with the atoms at rest, counts O from ½O₂ and H from ½H₂, and has Kumagai and Oba's correction for a charge's images, as the mean over the cell's converged structures at that charge. The level is the Fermi level at which the lowest forms that were found at the two charges tie, wherever they lie in the cell. It's counted from that edge, so one in the gap is negative. Lengths, charges and harmonic wavenumbers are r²SCAN's. In, Ga and Zn count as bonded to O within 2.65, 2.35 and 2.5 Å, and to H within 2.45, 2.2 and 2.25. A bond to O is broken or made if it passes that by 0.15 Å on both sides.", "film's_making": "The film is modelled by 7 cubic, periodic and stoichiometric cells of 156 atoms, with no surface and no hydrogen of their own. A learned potential cooled each from a melt, at 10 K/ps from 1,900 to 700 K, at no pressure. 1 more of this film's cells was dropped for beginning to crystallise. r²SCAN relaxed the cells to zero pressure, though a cube keeps a shear stress of about 1 GPa, and aged them: it put a vacancy (neutral, and +2) or a proton at each O, or a hydride beside each metal atom, relaxed, undid that and relaxed again, and kept any form that was over 0.04 eV lower with no O–O or metal–metal bond. A wider search can still find lower ones. A sputtered or ALD film isn't made so, and its structure may differ.", "known_errors": "In six cells of different compositions, r²SCAN's search for the proton went on with more starts at every O and about 70% more hops, which lowered the lowest site in one, by 0.06 eV. An anneal by a learned potential, of 32 ps at up to 900 K, then led to a deeper site in two, by 0.12 and 0.18 eV (9 and 15% of the long-range barrier), or in all six, by up to 0.5, if changes that span the cell count. None of those cells was of lowered density. Some of a site's depth in a hybrid may be a gain of the film's that r²SCAN lacks. The remaining tests were of defects at single sites in such films. Forms in five compositions were relaxed again in cells eight times as large, in r²SCAN at the lower cutoff and with no new search. Some bare vacancies then gave their electrons to the band, and fell by 0.4 to 1.5 eV (30% of r²SCAN's gap or more), so the small cell can hold forms that a film wouldn't. They were all three neutral ones whose filled level lay within 0.3 eV of the conduction edge, three of 13 from there to 0.7, and seven of nine at +1 within 0.6, but none of 13 deeper forms. With electrons kept at the defect, 39 levels moved by 0.05 eV (root mean square; 4% of that gap), and 81 formation energies by 0.06, but 20 others, in which more than five atoms move over 0.5 Å, by 0.18 (15%). At the same structures, 16 r²SCAN levels differed in VASP by 0.04 eV, and 40 formation energies by 0.07 (root mean squares; 3 and 5% of the gap). From each method's conduction edge, 29 levels lay on average 0.57 eV higher in r²SCAN than in the RPA with G₀W₀'s edge, and 0.40 higher in HSE06 (19 and 14% of G₀W₀'s gap). DD-PBE0's and HISS's differed from the RPA's by 2 and 5% of it (root mean squares), though their gaps are 17% wider. Those tests were made before the hydroxyl was searched at −1. With about twice the starts its energy stayed within 0.05 eV at 17 of 24 sites, fell at six, by up to 0.3 eV (about 25% of r²SCAN's gap), and rose at one, by 0.4. A site then also starts from the whole cell's other minima, which lowered about one in eight, by a median of 0.3 eV and up to 1.2. Others may be missed by as much. In cells eight times as large, 20 forms with two electrons trapped beside one H were relaxed again too. Five of the nine whose filled level lay over r²SCAN's conduction edge or within 0.3 eV of it gave them to the band, but none of 11 deeper ones. With their electrons kept, their levels moved by 0.05 eV (root mean square; 3% of r²SCAN's gap). With the hydroxyl, 13 r²SCAN levels differed in VASP by 0.02 eV (2% of the gap), and 11 lay on average 0.57 eV over the RPA's, HSE06's 0.36 over, DD-PBE0's 0.04 under and HISS's 0.06 over (19, 12, 1 and 2% of G₀W₀'s gap). The correction for images puts its whole charge at the H, which by a model of two point charges lowers its level by about 0.02 eV.", "lab_check": "We found no measured thermodynamic level or formation energy of this defect in an amorphous film, so those and their trends with composition are unchecked. r²SCAN and HSE06 make H a shallow donor in crystalline ZnO, In₂O₃ and β-Ga₂O₃, as H or muonium is observed to be, while DD-PBE0 and HISS put its (+1/−1) level 0.3 eV under β-Ga₂O₃'s conduction edge. In dense amorphous InGaZnO₄ each method makes the lowest H⁺ stabler than the lowest H⁻ up to the conduction edge, in all eight cells, and in HSE06 no neutral atom was stable at any of 58 sites, as measured carriers and muons imply. A hydroxyl beside two trapped electrons, which was searched after that check, is stabler than the cell's lowest H⁺ at the edge in one of them in DD-PBE0 and HISS, and in none in r²SCAN or HSE06. With no bar set, H⁻'s filled level there (at the 50 or so sites where it stood out from the valence band) was on average 27% shallower in HSE06 than a measured state that grows with H but may be OH's, and 3 to 6% deeper in HISS and DD-PBE0. Five of hydrogen's harmonic wavenumbers in crystalline ZnO and In₂O₃ were 5.3% from measured ones in r²SCAN (root mean square, with the stretches' anharmonicity taken out), which just misses our bar of 5%. HSE06's gap of amorphous InGaZnO₄ is 21% under measured ones, and DD-PBE0's and HISS's are 8 to 9% over.", "cell": {"name": "cell 5", "atoms": "In24 Zn48 O84", "side_Å": 12.48, "film's_density_g/cm³": 6.17, "defects_per_cm³": "5e+20"}, "table_in_r²SCAN": {"columns": "the O and its metals; and at its lowest minimum, H's distances to that O and to the next in Å, the furthest move of an atom of the film in Å, and the energy. Energies are in eV, over the table's lowest.", "rows": ["72 InZn3 0.978 2.15 1.1 1.34", "73 InZn3 1.003 1.69 0.6 1.01", "74 InZn3 1.031 1.44 1.0 0.53", "75 In2Zn2 1.052 1.49 0.9 0.62", "76 Zn4 0.983 1.98 1.4 1.24", "77 In2Zn2 0.992 1.71 0.7 0.70", "78 In2Zn2 0.979 1.97 0.4 1.22", "79 In2Zn2 0.979 1.83 0.3 0.72", "80 In2Zn2 0.978 2.19 0.7 1.36", "81 In4 1.039 1.53 0.3 0.99", "82 InZn3 1.018 1.59 0.6 0.71", "83 In3Zn2 0.975 2.11 0.4 1.17", "84 In2Zn 0.976 2.19 0.4 0.69", "85 In3 0.968 2.26 0.6 0.60", "86 InZn3 0.975 2.22 0.7 0.93", "87 In2Zn 0.976 2.16 0.9 0.55", "88 In2Zn2 0.975 2.13 0.7 1.42", "89 In3Zn 1.071 1.44 1.4 0.40", "90 In2Zn2 1.005 1.67 0.5 0.87", "91 InZn3 0.969 2.29 0.7 0.44", "92 In2Zn2 1.016 1.56 0.4 0.66", "93 InZn3 1.038 1.56 0.8 0.71", "94 In3Zn 0.992 1.76 0.4 1.22", "95 InZn3 0.981 1.77 0.4 0.43", "96 In2Zn2 0.970 2.65 1.2 0.61", "97 In2Zn2 0.974 1.92 0.8 1.17", "98 InZn3 0.994 1.86 0.9 0.59", "99 InZn3 0.973 2.13 0.9 0.92", "100 In2Zn2 1.020 1.50 1.0 0.66", "101 In2Zn2 0.969 2.43 0.4 1.04", "102 InZn3 1.024 1.53 1.5 0.49", "103 In3 1.034 1.53 0.4 0.72", "104 In2Zn2 0.973 2.34 0.8 0.49", "105 Zn4 0.986 1.74 0.8 1.49", "106 InZn3 0.980 1.90 1.3 0.05", "107 In3Zn 0.981 1.82 0.4 0.55", "108 Zn4 1.004 1.62 0.6 1.09", "109 InZn3 0.988 1.80 0.7 1.03", "110 In2Zn2 1.055 1.41 1.4 0.78", "111 InZn3 1.056 1.41 1.0 0.44", "112 InZn3 0.987 1.78 0.6 0.70", "113 In2Zn2 0.971 2.77 0.8 0.92", "114 InZn3 0.967 2.63 1.4 0.65", "115 InZn3 0.969 2.11 0.8 0.20", "116 InZn3 0.969 2.44 0.8 0.35", "117 Zn4 0.983 1.81 1.1 0.99", "118 In2Zn2 0.966 2.33 0.4 1.39", "119 Zn4 0.999 1.67 1.2 0.59", "120 Zn4 0.978 1.94 0.6 0.37", "121 InZn3 0.981 2.09 1.1 0.61", "122 In2Zn 1.058 1.46 0.5 0.16", "123 In2Zn2 1.024 1.57 0.7 0.69", "124 In2Zn 0.973 2.39 0.4 0.53", "125 InZn4 0.977 2.12 1.1 0.96", "126 In2Zn 1.020 1.60 0.3 0.64", "127 Zn4 1.008 1.66 0.6 0.83", "128 In3Zn 1.020 1.46 0.7 0.69", "129 Zn4 0.998 1.67 0.5 0.42", "130 In2Zn2 0.986 1.90 0.8 0.87", "131 InZn3 0.968 2.49 0.7 0.66", "132 InZn3 0.971 2.26 0.6 1.23", "133 In2Zn2 0.978 1.96 0.7 0.63", "134 InZn3 0.984 1.80 0.8 0.38", "135 Zn4 0.985 1.83 1.2 0.55", "136 In2Zn2 0.987 1.97 1.1 0.75", "137 In3Zn 0.994 1.70 0.5 0.69", "138 In3Zn 1.061 1.46 0.8 1.01", "139 In2Zn 1.002 1.65 0.4 0.00", "140 In3Zn 0.967 2.45 0.7 1.24", "141 InZn3 0.997 1.68 0.6 0.74", "142 In3Zn 1.019 1.59 0.8 1.53", "143 Zn3 0.967 2.45 0.3 0.24", "144 InZn3 0.994 1.69 0.4 1.12", "145 InZn3 0.980 1.87 1.2 0.94", "146 In3Zn 1.001 1.73 0.3 0.97", "147 InZn3 0.982 1.90 0.9 1.18", "149 In4 0.975 2.09 0.6 0.83", "150 In2Zn2 1.006 1.67 0.5 0.66", "151 In3Zn 0.997 1.77 0.4 0.87", "152 Zn4 0.984 1.97 0.4 1.49", "153 Zn4 1.013 1.61 0.9 0.49", "154 InZn3 0.975 1.82 0.6 0.56", "155 In2Zn2 0.975 2.21 1.3 0.59"], "mean_eV": 0.78, "standard_deviation_eV": 0.34, "mean_by_metals_eV": {"In2Zn": "0.43 at 6 sites", "InZn3": "0.70 at 27 sites", "In2Zn2": "0.85 at 22 sites", "Zn4": "0.87 at 11 sites", "In3Zn": "0.92 at 10 sites"}}, "O_on_which_no_minimum_was_kept": {"Zn4": 1}, "cell's_gap_eV": {"r²SCAN": 0.97, "HSE06": 2.05, "DD-PBE0": 2.73, "HISS": 2.95, "HSE06, relaxed": 2.1}, "lowest_at_charge_+1": [{"site": "O 139 (In2Zn)", "its_metals_in_the_perfect_film_(and_how_many_O_each_has)": "Zn at 1.89 Å (4 O), In at 2.06 Å (6 O), In at 2.09 Å (6 O)", "hydrogen_is": "a hydroxyl", "hydrogen": [{"nearest_O_Å": 1.003, "next_O_Å": 1.65, "between_those_O_Å": 2.63, "nearest_O's_metals": "Zn at 2.02 Å (4 O), In at 2.15 Å (6 O), In at 2.26 Å (6 O)", "Bader_charge_e": 0.61}], "H's_wavenumbers_cm⁻¹": [2966, 1189, 1020], "film's_change": {"furthest_move": "O by 0.41 Å"}, "atoms_within_3.5_Å_xyz": "H 0.00 0.00 0.00; O -0.78 -0.61 -0.19; O 0.99 1.22 0.49; Zn -1.86 0.39 1.19; Zn 1.52 1.44 -1.43; In 1.66 -0.10 1.96; In -0.71 -0.84 -2.33; O 1.70 -1.88 0.60; O -0.53 -0.33 2.61; O 1.39 -0.19 -2.38; In -0.31 -2.75 0.36; O -1.96 2.19 0.29; In -0.01 3.05 0.79; O 0.23 -2.71 -1.74; Zn -1.48 2.49 -1.63; O 0.39 3.01 -1.51; In 2.30 -2.01 -1.54; O -1.69 1.00 -2.84", "formation_energy_eV": {"r²SCAN": -1.45, "HSE06": -1.29, "DD-PBE0": -1.0, "HISS": -0.95, "HSE06, relaxed": -1.26}}, {"site": "O 106 (InZn3)", "its_metals_in_the_perfect_film_(and_how_many_O_each_has)": "Zn at 2.03 Å (4 O), Zn at 2.04 Å (4 O), Zn at 2.08 Å (5 O), In at 2.17 Å (5 O)", "hydrogen_is": "a hydroxyl", "hydrogen": [{"nearest_O_Å": 0.98, "next_O_Å": 1.9, "between_those_O_Å": 2.79, "nearest_O's_metals": "Zn at 2.10 Å (4 O), In at 2.23 Å (5 O), Zn at 2.30 Å (6 O)", "Bader_charge_e": 0.59}], "H's_wavenumbers_cm⁻¹": [3450, 1000, 854], "film's_change": {"furthest_move": "Zn by 1.26 Å", "move_over_0.5_Å": "2 Zn", "bonds_broken": "5 Zn–O", "bonds_made": "4 Zn–O"}, "atoms_within_3.5_Å_xyz": "H 0.00 0.00 0.00; O 0.36 -0.76 -0.51; O -0.33 0.87 1.65; Zn 2.28 -0.12 -1.05; Zn -2.01 -0.11 1.53; In 1.43 -1.74 1.18; Zn -1.55 -1.85 -1.19; O 2.23 1.65 -0.21; O -1.10 2.53 -0.97; O -2.52 -0.06 -1.64; Zn -1.28 1.18 -2.49; In 1.66 1.68 1.94; O -2.65 -1.64 0.62; In -1.28 2.81 1.17; O 2.55 -0.23 2.09; O -0.13 -2.91 1.81; O 2.93 -1.85 -0.34; In 1.02 3.09 -1.28", "formation_energy_eV": {"r²SCAN": -1.41, "HSE06": -1.32, "DD-PBE0": -1.03, "HISS": -1.14, "HSE06, relaxed": -1.29}}], "lowest_H⁻_at_charge_−1,_from_148_starts": [{"hydrogen_is": "H on metal", "hydrogen": [{"nearest_O_Å": 2.516, "its_metals": "Zn at 1.87 Å (3 O), In at 1.92 Å (5 O), Zn at 1.93 Å (4 O)", "Bader_charge_e": -0.47}], "H's_wavenumbers_cm⁻¹": [1293, 950, 728], "film's_change": {"furthest_move": "O by 1.27 Å", "move_over_0.5_Å": "4 O", "bonds_broken": "3 Zn–O", "bonds_made": "2 In–O and 3 Zn–O"}, "atoms_within_3.5_Å_xyz": "H 0.00 0.00 0.00; Zn 1.40 1.14 -0.50; In -0.65 -1.16 -1.38; Zn -1.13 1.26 0.92; O 0.27 2.48 0.31; O 1.70 -1.13 -1.66; O -1.80 -2.04 0.28; O -2.48 1.08 -0.60; O 2.74 0.37 0.68; O -0.45 0.30 -2.92; O -2.20 0.09 2.04; O 0.31 -0.99 2.95; Zn 2.05 -0.12 2.41; Zn -1.29 -1.96 2.20; Zn 3.15 -1.24 -0.39; Zn -1.90 1.53 -2.41; Zn -3.42 -0.65 0.12", "formation_energy_eV": {"r²SCAN": 1.14, "HSE06": 1.05, "DD-PBE0": 0.74, "HISS": 0.76, "HSE06, relaxed": 1.02}, "notes": ["It came from the search at a single site, whose runs are in that one's record.", "The film doesn't go back once this form is undone, but in r²SCAN stays 0.07 eV over where it began, which could hide a gain of its own."]}, {"hydrogen_is": "H on metal", "hydrogen": [{"nearest_O_Å": 2.479, "its_metals": "Zn at 1.81 Å (3 O), Zn at 1.90 Å (4 O), In at 1.97 Å (4 O)", "Bader_charge_e": -0.48}], "H's_wavenumbers_cm⁻¹": [1305, 999, 707], "film's_change": {"furthest_move": "O by 0.60 Å", "move_over_0.5_Å": "2 O", "bonds_broken": "1 Zn–O", "bonds_made": "1 In–O and 1 Zn–O"}, "atoms_within_3.5_Å_xyz": "H 0.00 0.00 0.00; Zn 1.34 1.12 -0.46; Zn -1.18 1.15 0.95; In -0.57 -1.24 -1.41; O 0.18 2.45 0.32; O -1.59 -2.14 0.15; O 1.69 -1.29 -1.65; O 2.66 0.27 0.71; O -2.54 1.02 -0.57; O -0.43 0.26 -2.90; O -2.33 -0.11 1.99; Zn 1.96 -0.24 2.45; O 0.20 -1.11 2.99; Zn -1.42 -2.09 2.12; Zn -1.91 1.46 -2.35; Zn 3.08 -1.35 -0.31", "formation_energy_eV": {"r²SCAN": 1.21, "HSE06": 1.04, "DD-PBE0": 0.74, "HISS": 0.63, "HSE06, relaxed": 1.0}}, {"hydrogen_is": "H on metal", "hydrogen": [{"nearest_O_Å": 2.66, "its_metals": "In at 1.77 Å (4 O)", "Bader_charge_e": -0.36}], "H's_wavenumbers_cm⁻¹": [1544, 678, 498], "film's_change": {"furthest_move": "O by 0.89 Å", "move_over_0.5_Å": "3 O", "bonds_broken": "1 Zn–O", "bonds_made": "1 In–O and 1 Zn–O"}, "atoms_within_3.5_Å_xyz": "H 0.00 0.00 0.00; In 0.14 0.85 1.55; O -1.30 2.25 0.59; O 0.38 -2.38 1.22; O -2.56 -0.71 0.62; O 2.40 -0.39 -1.40; Zn -1.00 2.23 -1.40; O 2.28 0.68 1.56; In -0.17 -2.94 -0.77; Zn 1.02 -0.29 -2.88; O 0.26 1.49 -2.76; In -1.50 -1.94 2.01; O -0.99 -0.11 3.21; Zn 3.30 -0.58 0.43; O -2.69 1.22 -1.83; O -1.90 -2.21 -1.91", "formation_energy_eV": {"r²SCAN": 1.29, "HSE06": 1.15, "DD-PBE0": 0.84, "HISS": 0.73, "HSE06, relaxed": 1.12}}], "level_(+1/−1)_with_H⁻_alone_at_−1,_from_the_conduction_edge_eV": {"r²SCAN": 1.3, "HSE06": 1.18, "DD-PBE0": 0.88, "HISS": 0.88, "HSE06, relaxed": 1.14}, "methods_agree_on_its_sign": true, "lowest_hydroxyls_beside_two_trapped_electrons_at_charge_−1,_from_405_starts": [{"hydrogen_is": "a hydroxyl", "hydrogen": [{"nearest_O_Å": 0.984, "next_O_Å": 1.75, "between_those_O_Å": 2.73, "nearest_O's_metals": "Zn at 1.92 Å (4 O), In at 2.14 Å (4 O)", "Bader_charge_e": 0.6}], "trapped_electrons": {"of_the_highest_filled_level": "In with 4 O has 17% (and gains 0.59 e), Zn with 4 O has 7% (and gains 0.15 e)", "closest_of_those_metals": "In–Zn at 2.92 Å, against 3.19 in the perfect film"}, "H's_wavenumbers_cm⁻¹": [3299, 1096, 806], "film's_change": {"furthest_move": "O by 1.77 Å", "move_over_0.5_Å": "6 O and 3 Zn", "bonds_broken": "1 In–O and 5 Zn–O", "bonds_made": "1 In–O and 5 Zn–O"}, "atoms_within_3.5_Å_xyz": "H 0.00 0.00 0.00; O -0.30 -0.93 -0.14; O 0.64 1.58 0.42; Zn 1.30 -1.92 -0.51; Zn 0.50 0.71 2.22; In -2.05 -0.93 -1.36; In -0.89 2.42 -0.80; O -1.40 0.85 -2.19; Zn 2.53 1.07 -0.06; O 2.86 -0.84 -0.71; In -2.39 0.40 1.96; O 2.59 0.57 1.87; O -2.52 2.12 0.54; O -3.36 -0.45 0.11; O 1.47 -2.81 1.31; Zn -0.54 -2.93 1.71; O -1.79 -1.67 2.47", "formation_energy_eV": {"r²SCAN": 0.47, "HSE06": 0.38, "DD-PBE0": 0.12, "HISS": 0.24, "HSE06, relaxed": 0.29}, "notes": ["Here, in r²SCAN, HSE06, HISS and relaxed HSE06, the highest filled level lies over the conduction edge or within 0.3 eV of it, so in a larger cell the band may take its electrons.", "It came from the search at a single site, whose runs are in that one's record.", "The film doesn't go back once this form is undone, but in r²SCAN stays 0.19 eV over where it began, which could hide a gain of its own."]}, {"hydrogen_is": "a hydroxyl", "hydrogen": [{"nearest_O_Å": 1.025, "next_O_Å": 1.52, "between_those_O_Å": 2.55, "nearest_O's_metals": "Zn at 1.99 Å (3 O), In at 2.17 Å (6 O), In at 2.30 Å (6 O)", "Bader_charge_e": 0.62}], "trapped_electrons": {"of_the_highest_filled_level": "In with 4 O has 19% (and gains 0.60 e), Zn with 3 O has 14% (and gains 0.32 e)", "closest_of_those_metals": "In–Zn at 2.54 Å, against 5.16 in the perfect film"}, "H's_wavenumbers_cm⁻¹": [2540, 1214, 1188], "film's_change": {"furthest_move": "In by 3.48 Å", "move_over_0.5_Å": "1 In, 6 Zn and 6 O", "bonds_broken": "4 In–O and 8 Zn–O", "bonds_made": "4 In–O and 8 Zn–O"}, "atoms_within_3.5_Å_xyz": "H 0.00 0.00 0.00; O -0.77 -0.64 -0.23; O 1.02 1.07 0.38; Zn -2.16 0.47 0.66; Zn 1.56 1.24 -1.55; In 1.72 -0.29 1.87; In -0.65 -0.98 -2.37; O 1.84 -1.99 0.44; In -0.23 -2.80 0.31; O -0.21 -0.74 2.80; O 1.44 -0.37 -2.55; In 0.00 2.93 0.54; O -2.04 2.26 -0.08; O 0.33 -2.75 -1.75; O 0.43 2.80 -1.70; Zn -1.45 2.35 -1.95", "formation_energy_eV": {"r²SCAN": 0.51, "HSE06": 0.25, "DD-PBE0": -0.03, "HISS": -0.2, "HSE06, relaxed": 0.2}, "notes": ["Here, in r²SCAN and HSE06, the highest filled level lies over the conduction edge or within 0.3 eV of it, so in a larger cell the band may take its electrons.", "The film doesn't go back once this form is undone, but in r²SCAN stays 0.84 eV over where it began, which could hide a gain of its own."]}, {"hydrogen_is": "a hydroxyl", "hydrogen": [{"nearest_O_Å": 0.988, "next_O_Å": 1.7, "between_those_O_Å": 2.69, "nearest_O's_metals": "Zn at 1.97 Å (4 O), Zn at 2.10 Å (5 O), In at 2.61 Å (4 O)", "Bader_charge_e": 0.6}], "trapped_electrons": {"of_the_highest_filled_level": "In with 4 O has 14% (and gains 0.60 e), Zn with 3 O has 12% (and gains 0.33 e), In with 4 O has 5% (and gains 0.21 e)", "closest_of_those_metals": "In–Zn at 2.69 Å, against 3.21 in the perfect film"}, "H's_wavenumbers_cm⁻¹": [3229, 1122, 966], "film's_change": {"furthest_move": "O by 2.26 Å", "move_over_0.5_Å": "1 O", "bonds_broken": "1 In–O and 1 Zn–O", "bonds_made": "1 Zn–O"}, "atoms_within_3.5_Å_xyz": "H 0.00 0.00 0.00; O 0.44 0.80 -0.39; O -0.82 -1.35 0.63; Zn 1.34 -0.13 -2.04; Zn 1.64 1.54 0.98; Zn 0.41 -1.57 2.12; O -0.47 -0.88 -2.57; In -1.43 2.39 0.51; O 1.82 -0.03 2.18; In -2.43 -0.30 1.48; Zn -2.11 -0.04 -2.11; In -0.98 -2.63 -1.33; O 2.90 -1.05 -0.41; O -2.57 1.47 -1.00; Zn 2.03 -2.73 0.00", "formation_energy_eV": {"r²SCAN": 0.74, "HSE06": 0.53, "DD-PBE0": 0.23, "HISS": 0.31, "HSE06, relaxed": 0.49}}, {"hydrogen_is": "a hydroxyl", "hydrogen": [{"nearest_O_Å": 0.98, "next_O_Å": 1.77, "between_those_O_Å": 2.74, "nearest_O's_metals": "Zn at 1.94 Å (4 O), Zn at 1.96 Å (5 O)", "Bader_charge_e": 0.59}], "trapped_electrons": {"of_the_highest_filled_level": "In with 3 O has 19% (and gains 0.70 e), Zn with 3 O has 11% (and gains 0.30 e)", "closest_of_those_metals": "In–Zn at 2.72 Å, against 3.36 in the perfect film"}, "H's_wavenumbers_cm⁻¹": [3378, 1136, 841], "film's_change": {"furthest_move": "O by 3.07 Å", "move_over_0.5_Å": "1 O", "bonds_broken": "2 In–O and 2 Zn–O", "bonds_made": "2 Zn–O"}, "atoms_within_3.5_Å_xyz": "H 0.00 0.00 0.00; O 0.56 0.69 -0.41; O -0.87 -1.35 0.74; Zn 1.36 1.56 1.16; Zn 1.29 -0.11 -2.02; O -0.93 1.47 1.68; O -0.54 -0.83 -2.50; Zn 0.38 -1.48 2.23; In -2.38 -0.09 1.54; Zn -2.14 0.04 -1.98; O 1.79 0.02 2.34; In -1.00 -2.54 -1.19; O -2.61 1.51 -0.83; In -1.33 2.88 0.20; O 2.98 -1.10 -0.21; Zn 2.01 -2.69 0.15", "formation_energy_eV": {"r²SCAN": 0.97, "HSE06": 0.76, "DD-PBE0": 0.46, "HISS": 0.5, "HSE06, relaxed": 0.73}, "notes": ["Here, in r²SCAN, the highest filled level lies over the conduction edge or within 0.3 eV of it, so in a larger cell the band may take its electrons.", "The film doesn't go back once this form is undone, but in r²SCAN stays 1.06 eV over where it began, which could hide a gain of its own."]}], "that_level_with_the_lower_of_H⁻_and_a_hydroxyl_beside_two_trapped_electrons_eV": {"r²SCAN": 0.96, "HSE06": 0.79, "DD-PBE0": 0.5, "HISS": 0.47, "HSE06, relaxed": 0.74}, "methods_agree_on_that_one's_sign": true, "note_on_it": "In r²SCAN and HSE06 it rests on a shallow trap, whose electrons the band may take in a larger cell.", "notes": ["The defect was undone at 62 minima of charge +1, and the film gained under 0.05 eV at each."], "run_times": ["rough r²SCAN relaxations of a search, in our DFT code, 175 runs (156 to 157 atoms): 106 to 1,745 s each on 4 vCPUs (AMD EPYC, Intel Xeon).", "r²SCAN single points at the search's sites, with the search for lower states, in our DFT code, 4 runs (157 atoms): 37 to 83 s each on one H200.", "r²SCAN relaxation and single point, in our DFT code, 8 runs (156 to 157 atoms): 11 to 17 s each on one H200.", "single points in HSE06, DD-PBE0, HISS, with the search for lower states, in our DFT code, 18 runs (156 to 157 atoms): 33 to 72 s each on one H200.", "HSE06 relaxation and single point, in our DFT code, 8 runs (156 to 157 atoms): 18 to 23 s each on one H200.", "rough r²SCAN relaxations of a search, in our DFT code (156 atoms): 45 s on 8 vCPUs (AMD EPYC).", "single points in r²SCAN, HSE06, DD-PBE0, HISS, with the search for lower states, in our DFT code (156 atoms): 94 s on one H200.", "single points in HSE06, with the search for lower states, in our DFT code (156 atoms): 32 s on one H200.", "the whole cell's rough r²SCAN force constants, by finite differences, in our DFT code, 15 runs (157 atoms): 99 to 181 s each on one H200.", "r²SCAN saddle search and single point, in our DFT code, 10 runs (157 atoms): 12 to 24 s each on one H200.", "HSE06 saddle search and single point, in our DFT code, 10 runs (157 atoms): 21 to 35 s each on one H200.", "the molecule H₂ in each method, in our DFT code (2 atoms): 80 s on one H200.", "r²SCAN force constants by finite differences, in our DFT code, 7 runs (157 atoms): 9 to 14 s each on one H200.", "r²SCAN relaxation and single point, in our DFT code, 5 runs (156 to 157 atoms): 170 to 309 s each on 8 vCPUs (AMD EPYC, Intel Xeon).", "single points in HSE06, DD-PBE0, HISS, with the search for lower states, in our DFT code, 3 runs (157 atoms): 46 to 53 s each on one H100.", "HSE06 relaxation and single point, in our DFT code, 3 runs (157 atoms): 22 to 31 s each on one H100.", "r²SCAN force constants by finite differences, in our DFT code, 3 runs (157 atoms): 483 to 503 s each on 8 vCPUs (Intel Xeon)."]}